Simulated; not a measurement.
{"formula": "ZrS2", "space_group": "P-3m1", "property": "point defect", "of": {"defect": "Al on Zr's site"}, "method": {"name": "HSE06 supercell at one k-point, with the atoms held where r²SCAN+rVV10 left them after a search in PBEsol, and corrected for its size", "program": "VASP 6.6.1, with our DFT code for the band gap and the permittivities, and pydefect 0.10.1 for the correction"}, "notes": ["Charges from +1 to −1 were calculated, in a supercell of 54 atoms whose images lie 11.0 Å apart. There, at one mean-value k-point, away from Γ, VASP relaxed nine defect structures with PBEsol, and then, with r²SCAN+rVV10, the best at each charge that the defect held. A relaxation stops, often at its first step in the second functional, once it is predicted to gain under 4 meV more in the first or 8 meV in the second, and that gain is counted. One that runs out of steps may have up to 50 meV left. The size correction (after Kumagai and Oba) uses a static permittivity of 6 to 43 by axis.", "This Al has no valence electron left to give once the defect's charge is −1, so at +1 the further holes are on the host's atoms. Only the nearest neighbours are listed, so longer bonds may be left out.", "The remaining notes are on the crystal's structure and ground state.", "A crystal with this formula and space group has been made, but this one began from another, predicted structure, and needn't have the same arrangement of atoms.", "The gap in r²SCAN+rVV10 is typically 20 to 30% too narrow, by our tests."], "values": {"host_band_gap_eV": 1.68, "stable_charges": [1, -1], "transition_levels": [{"charges": "+1/-1", "above_valence_band_eV": 0.36, "below_conduction_band_eV": 1.31}]}, "structure": {"cell": {"a": 3.674, "c": 5.862}, "sites": [["Zr", "1a", 0, 0, 0], ["S", "2d", "1/3", "2/3", 0.2461]], "relaxed_in": "r²SCAN+rVV10", "starting_structure": "a guess, made by putting other elements into another crystal's structure, and relaxing or resizing it with learned potentials"}, "ground_state": {"method": "r²SCAN+rVV10", "program": "our DFT code", "energy_above_hull_meV_per_atom": 0, "magnetic_order": "none"}, "notes_on_the_results": {"notes": ["VASP then ran HSE06 on three of the defect's structures and on the perfect cell, with the atoms held. Those are the states that were stable in r²SCAN or might become so, and the hybrid hasn't tested any other charge. The valence-band top is the perfect cell's highest level, moved by r²SCAN's step from its k-point to the true top, and the gap of 1.7 eV is HSE06's by our DFT code.", "As the Fermi level rises through the gap, the defect's charge goes from +1 to −1. (+1/−1) lies 0.36 eV above the valence-band top and 1.31 eV below the conduction-band bottom. It takes more than one electron at once (negative U), and there the charge 0 lies 0.25 eV higher.", "Counting from the valence-band top, the study from r²SCAN+rVV10's energies, in the same gap, has (+1/−1) at 0.23 eV.", "At a charge of −1, it has 6 S at 2.46 Å, where Zr had 6 S at 2.57 Å. At a charge of +1, it has 6 S at 2.29 to 2.51 Å, where Zr had 6 S at 2.57 Å, and lies 0.5 Å off the site, and 2 S atoms have moved 0.7 Å towards the defect's site, and two S have formed a bond of 2.20 Å.", "The remaining notes are on the crystal's structure and ground state.", "The crystal's relaxation began in space group P-3m1 with 9 atoms in the primitive cell, and ended within 0.03 Å of a smaller cell in that group."], "on_the_method": {"known_error": "Only two deep acceptors' levels were checked, which were 0.06 and 0.13 eV deeper than measured."}}, "run_times": {"this_property": ["Our DFT code, r²SCAN single point, 2 runs (3 atoms): 3 s (144 k-points) and 4 s (700 k-points) on 4 vCPUs (AMD EPYC).", "Our DFT code, r²SCAN single point with band energies, 2 runs (3 atoms, 144 k-points): 4 s (bands at 41 k-points) and 6 s (bands at 127 k-points) on 4 vCPUs (AMD EPYC).", "Our DFT code, HSE06 single point with band energies (3 atoms, 288 k-points, bands at 3 k-points): 15 s on 16 vCPUs (Intel Xeon).", "Our DFT code, r²SCAN single point with band energies (3 atoms, 288 k-points, bands at 4 k-points): 4 s on 4 vCPUs (Intel Xeon).", "Our DFT code, r²SCAN DFPT Γ-point phonons, permittivity and Born charges with their ground state (3 atoms, 288 k-points, further k-points of its own for the field's response): 17 s on 4 vCPUs (Intel Xeon).", "pydefect, finite-size charge corrections, 14 runs: 2 to 3 s each on 4 vCPUs, summing to 37 s.", "Its runs, timed or not, include those on the perfect crystal, and the semilocal search for the defect's structures."]}}